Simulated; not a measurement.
{"formula": "Ni7(TeO3)6Cl2", "space_group": "R-3", "property": "relaxed structure and formation energy", "method": {"name": "r²SCAN+U (U = 2.4 eV on Ni)", "program": "dft", "known_error": "On oxides and halides with a U in our tests, it missed measured formation enthalpies by 0.03 eV per atom and volumes by 1% on average. Its competing phases and elements may have used any of our builds. Put on one zero, their energies agreed within 0.13 meV per atom in nine of ten, but about one magnetic run in fifty ended in another state."}, "notes": ["A learned potential took the relaxation's first steps, and DFT finished it. No distortion of lower symmetry was looked for, except any that an order of spins or orbitals brings, so the crystal may be unstable against one.", "The values with spin–orbit coupling rest on a further run, with no atom moved and the spins started along c. All the others leave it out.", "The hull is built from a list of measured and predicted phases of these elements, in the same method. Most of those were relaxed by a learned potential and then loosely by DFT, which in a few left the potential's cell as it was.", "The energies of the metals with a U, and of O₂, F₂ and Cl₂, each have a shift that is fitted to measured formation enthalpies.", "A label such as Ni1 counts that element's sites, in the structure's order.", "The formation energy is relative to Ni's fitted energy, trigonal Te, Cl₂'s fitted energy and O₂'s fitted energy.", "Our list of phases has no other structure of this formula, so none was compared.", "Its gap is called direct or indirect in the zone of the magnetic cell, which is twice as large as the crystal's primitive cell and folds its bands.", "In our tests on oxides of divalent Mn or Ni, the gap in r²SCAN with a U was mostly too narrow, by up to 1.8 eV.", "r²SCAN+U can choose the wrong magnetic order, or give one to a crystal that really has none."], "values": {"formation_energy_eV_per_atom": -1.211, "energy_above_hull_meV_per_atom": 0, "band_gap_eV": 3.34, "gap_is_direct": false, "least_direct_gap_eV": 3.43, "density_g_per_cm3": 5.22, "volume_Å3_per_atom": 14.8, "magnetic_order": "antiferromagnetic", "kind_of_order_is_decided_in_this_method": true, "net_moment_μB_per_formula_unit": 0.0, "formation_energy_with_spin_orbit_eV_per_atom": -1.202, "band_gap_with_spin_orbit_eV": 3.32, "dimensions_of_bonding": 3, "is_polar": false, "nearest_neighbours_Å": {"Te–O": 1.84, "Ni–O": 1.99, "Ni–Cl": 2.48}, "neighbours": {"Ni1": "6 O at 2.08 Å [NiO₆ octahedron, angles 86 to 94°]", "Ni2": "5 O at 1.99 to 2.09 Å and 1 Cl at 2.48 Å [NiO₅Cl octahedron, angles 85 to 95°]", "Te": "3 O (1 at 1.84, 1 at 1.89 and 1 at 1.95 Å) [TeO₃ trigonal pyramid]", "Cl": "3 Ni at 2.48 Å", "O1": "1 Te at 1.89 Å and 2 Ni at 2.02 and 2.05 Å", "O2": "1 Te at 1.84 Å and 1 Ni at 1.99 Å (Te–O–Ni 133°)", "O3": "1 Te at 1.95 Å and 3 Ni (1 at 2.08 and 2 at 2.09 Å)"}, "shortest_distances_of_other_pairs_Å": {"Ni–Ni": 2.89}, "lowest_mixture_of_other_formulas": [{"formula": "Ni2Te3O8", "space_group": "C2/c", "share_of_atoms": 0.788, "formation_energy_eV_per_atom": -1.225, "structure_is_from": "the Materials Project"}, {"formula": "NiO", "space_group": "Fm-3m", "share_of_atoms": 0.121, "formation_energy_eV_per_atom": -1.234, "structure_is_from": "the Materials Project"}, {"formula": "NiCl2", "space_group": "R-3m", "share_of_atoms": 0.091, "formation_energy_eV_per_atom": -1.044, "structure_is_from": "the Materials Project"}], "energy_above_that_mixture_meV_per_atom": -2}, "measured": ["Measured at an unlisted temperature: a = 11.151 Å and c = 13.450 Å (Jiang and Mao, Inorganic Chemistry, 2006; COD 4332432). The relaxed volume is 1.2% larger. In the measured cell, the relaxed fractional coordinates put every atom within 0.03 Å of its measured place.", "Measured: volume 14.63 Å³/atom (293 K, diffraction)."], "structure": {"cell": {"a": 11.199, "c": 13.491}, "sites": [["Ni", "3a", 0, 0, 0], ["Ni", "18f", 0.0572, 0.1919, 0.8238], ["Te", "18f", 0.0256, 0.5651, 0.269], ["Cl", "6c", 0, 0, 0.2932], ["O", "18f", 0.0094, 0.5693, 0.408], ["O", "18f", 0.0198, 0.6139, 0.9139], ["O", "18f", 0.0488, 0.164, 0.0955]], "relaxed_in": "r²SCAN+U (U = 2.4 eV on Ni)", "before_relaxation": {"source": "a measured one from the Crystallography Open Database", "space_group": "R-3", "cell": {"a": 11.151, "c": 13.45}, "sites": [["Ni", "3a", 0, 0, 0], ["Ni", "18f", 0.0566, 0.1921, 0.8235], ["Te", "18f", 0.0261, 0.5651, 0.2688], ["Cl", "6c", 0, 0, 0.2952], ["O", "18f", 0.0087, 0.568, 0.4075], ["O", "18f", 0.018, 0.6119, 0.9125], ["O", "18f", 0.0496, 0.1641, 0.096]]}}, "notes_on_the_results": {"notes": ["Through its 6 O, Ni1 shares edges with 6 Ni, and corners with 6 Te. Through its 1 Cl and 5 O, Ni2 shares edges with 4 Ni, and corners with 5 Te. Through its 3 O, Te shares corners with 6 Ni.", "The relaxed crystal is itself among the listed phases, one from the Materials Project, and the Materials Project or the COD lists a sample in its space group.", "Occupations of the d shells' natural orbitals, out of 1 for each spin, with U = 2.4 eV on Ni: Ni1, majority 1.00 × 3, 0.99 × 2 and minority 1.00 × 2, 0.99, 0.14 × 2; Ni2, majority 1.00 × 3, 0.99 × 2 and minority 1.00 × 2, 0.99, 0.15, 0.13."]}, "run_times": {"relaxation_and_ground_state": ["The learned potential PET-OMat, first guess at the structure, which DFT may not use (33 atoms): 8 s on 4 vCPUs (AMD EPYC).", "r²SCAN+U single point, 12 runs: from 10 s (33 atoms, 3×3×3 k-mesh, light settings) to 2.4 min (33 atoms, 3×3×3 k-mesh, spin-polarised, light settings) on 4 vCPUs, summing to 11 min.", "r²SCAN+U single point, 9 runs (spin-polarised): from 9 s to 24 s (both of those: 33 atoms, 3×3×3 k-mesh, light settings) on 16 vCPUs (AMD EPYC), summing to 2.4 min.", "r²SCAN+U single point, 2 runs (spin-polarised): 4 s (66 atoms, 50 k-points) and 5 s (33 atoms, 100 k-points) on one H100 GPU.", "r²SCAN+U relaxation (33 atoms, 3×3×3 k-mesh, spin-polarised, 7 steps): 1.8 min on 4 vCPUs (Intel Xeon Platinum 8488C).", "r²SCAN+U single point with band energies, 2 runs (66 atoms, 50 k-points, spin-polarised): 4 s (bands at 10 k-points) and 5 s (bands at 15 k-points) on one H100 GPU.", "r²SCAN+U single point with band energies (66 atoms, 9 k-points, bands at 8 k-points, spin-polarised): 25 s on 16 vCPUs (AMD EPYC).", "r²SCAN+U+SOC single point with band energies (66 atoms, 9 k-points, bands at 8 k-points): 19 min on 32 vCPUs (AMD EPYC).", "Together these used 12 vCPU-hours and 18 s of an H100."]}}